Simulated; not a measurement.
{"formula": "AgMg2InSe4", "space_group": "I-42m", "property": "point defect", "of": {"defect": "Mg on Ag's site"}, "method": {"name": "HSE06 supercell at one k-point, with the atoms held where r²SCAN+rVV10 left them after a search in PBEsol, and corrected for its size", "program": "VASP 6.6.1, with our DFT code for the band gap and the permittivities, and pydefect 0.10.1 for the correction", "known_error": "This sort of defect wasn't checked systematically, but donors' levels deeper than 0.1 eV were 0.3 eV from measured ones on average, and anion vacancies' 0.5 eV."}, "notes": ["Charges from +1 to −1 were calculated, in a supercell of 48 atoms whose images lie 11.2 Å apart. There, at one mean-value k-point, away from Γ, VASP relaxed eight defect structures with PBEsol, and then, with r²SCAN+rVV10, the best at each charge that the defect held. A relaxation stops, often at its first step in the second functional, once it is predicted to gain under 4 meV more in the first or 8 meV in the second, and that gain is counted. One that runs out of steps may have up to 50 meV left. The size correction (after Kumagai and Oba) uses a static permittivity of 8.0 to 8.3 by axis.", "A shallow level's depth isn't the hybrid's own, since the model takes its mass and permittivity from the study in r²SCAN.", "The remaining notes are on the crystal's structure and ground state.", "r²SCAN+rVV10 puts Cu's and Ag's filled d levels too high, so such a compound's gap is typically 0.6 to 1.1 eV too narrow, and can close."], "caution": "Some of these results are doubtful; see the notes after them.", "values": {"host_band_gap_eV": 2.21, "stable_charges": [1, 0], "transition_levels": [{"charges": "+1/0", "above_valence_band_eV": 2.18, "below_conduction_band_eV": 0.04, "kind": "shallow donor"}]}, "structure": {"cell": {"a": 6.051, "c": 11.708}, "sites": [["Ag", "2a", 0, 0, 0], ["Mg", "4d", 0, 0.5, 0.25], ["In", "2b", 0, 0, 0.5], ["Se", "8i", 0.2457, 0.2457, 0.371]], "relaxed_in": "r²SCAN+rVV10", "starting_structure": "a calculated one from the Alexandria database"}, "ground_state": {"method": "r²SCAN+rVV10", "program": "our DFT code", "energy_above_hull_meV_per_atom": 17, "magnetic_order": "none"}, "notes_on_the_results": {"notes": ["VASP then ran HSE06 on two of the defect's structures and on the perfect cell, with the atoms held. Those are the states that were stable in r²SCAN or might become so, and the hybrid hasn't tested any other charge. The valence-band top is the perfect cell's highest level, moved by r²SCAN's step from its k-point to the true top, and the gap of 2.2 eV is HSE06's by our DFT code.", "As the Fermi level rises through the gap, the defect's charge goes from +1 to 0. (+1/0) is shallow: no deeper state of its electron was found, and a hydrogen-like model with a calculated band mass of 0.18 free-electron masses binds it by roughly 0.037 eV. No negative state was found to be stable in the gap.", "Counting from the valence-band top, the study from r²SCAN+rVV10's energies, in the same gap, has (+1/0) shallow, about 0.037 eV from the conduction-band bottom by a hydrogen-like model.", "At a charge of +1, it has 4 Se at 2.58 Å, where Ag had 4 Se at 2.65 Å.", "In HSE06 some of the charge is in a band at a charge of 0, so that state is left out.", "At a charge of −1 the extra electrons spread widely from each of the search's usual starting structures that settled in PBEsol, whose conduction band lies too low. So three distorted starting structures were relaxed again at a k-point where that band lies 0.46 eV higher. The lowest structure that kept those electrons localised was relaxed in r²SCAN+rVV10 at the usual k-point, and kept them there too.", "These further numbers aren't settled. A state at a charge of 0 isn't counted, since some of the charge is in a band. If it is counted, then by HSE06's own states, at +1 and 0, (+1/0) lies 0.51 eV inside the conduction band. The energy of so spread an electron depends on the cell. At its one k-point, the perfect crystal's lowest empty level lies 0.88 eV above the conduction-band bottom, and the electron gains up to 0.10 eV by exchange with itself.", "Places off the site weren't searched at a charge of +1, and so small an ion may lie lower at one. Only the nearest neighbours are listed, so longer bonds may be left out."]}, "run_times": {"this_property": ["Our DFT code, r²SCAN single point, 2 runs (8 atoms): 8 s (75 k-points) and 13 s (200 k-points) on 4 vCPUs (AMD EPYC).", "Our DFT code, r²SCAN single point with band energies, 3 runs (8 atoms): from 8 s (75 k-points, bands at 3 k-points) to 15 s (75 k-points, bands at 49 k-points) on 4 vCPUs (AMD EPYC), summing to 34 s.", "Our DFT code, HSE06 single point (8 atoms, 75 k-points): 34 s on 16 vCPUs (AMD EPYC).", "Our DFT code, r²SCAN DFPT Γ-point phonons, permittivity and Born charges with their ground state (8 atoms, 75 k-points, further k-points of its own for the field's response): 42 s on 16 vCPUs (AMD EPYC).", "pydefect, finite-size charge corrections, 12 runs: 2 to 3 s each on 4 vCPUs (AMD EPYC), summing to 34 s.", "Its runs, timed or not, include those on the perfect crystal, and the semilocal search for the defect's structures."]}}